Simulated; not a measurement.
{"formula": "BaCaCrF7", "space_group": "P2/c", "property": "phonon spectrum", "method": {"name": "harmonic phonons by finite displacements in r²SCAN+U", "program": "The DFT code for the forces and phonopy 4.13 for the interpolation, with our own scripts for the force constants and sums", "known_error": "In our tests of r²SCAN on magnetic insulators, mostly with a U, the highest optical frequency at Γ, without any longitudinal shift, was typically 1% from the measured one and at worst 35% (17 crystals), and the entropy, which lacks the spins' part, up to 22% too low (4)."}, "notes": ["The force constants are from frozen waves at 8 distinct wavevectors, on a superlattice that is at least 10 Å across.", "The LO–TO splitting is from Born charges and ε∞ found by perturbation theory with PBEsol+U, on the crystal as relaxed in PBEsol+U, with a U of 2.8 eV on Cr, so the longitudinal modes and the highest frequency are less sure than the rest.", "The sums over the modes are given whether or not the crystal survives to each temperature, and leave out anharmonicity, thermal expansion and the spins' part.", "An instability between the calculated wavevectors could be missed, as could a weak one to a uniform strain.", "The Debye temperature is that of a Debye spectrum with the same mean frequency, and can lie far from the usual one, which rests on the sound waves.", "The dispersion's lines are in the reciprocal axes of the conventional cell, and run from Γ up to the wave that doubles the primitive cell. A point with * is interpolated, which is least sure for the lowest branches, and can make a real mode imaginary. At ζ = 0 the longitudinal modes have their shift for that direction. Only the lowest and the highest modes are listed, and … stands for the rest.", "Wavevectors q are in the reciprocal axes of the conventional cell.", "The remaining notes are on the crystal's structure and ground state.", "In our tests on five chlorides and bromides, the gap in r²SCAN with a U was up to 1.5 eV too narrow. We have tested no fluoride, whose gap may be several eV too narrow.", "r²SCAN+U can choose the wrong magnetic order, or give one to a crystal that really has none."], "caution": "The crystal's structure or ground state is in some doubt; see the notes after the results.", "values": {"has_imaginary_modes": false, "highest_frequency_cm-1": 622, "optical_frequencies_at_gamma_cm-1": [38, 40, 42, 42, 62, 70, 73, 74, 74, 74, 78, 79, 81, 83, 88, 90, 97, 109, 112, 118, 120, 121, 121, 127, 128, 129, 134, 134, 136, 143, 146, 148, 151, 151, 155, 168, 169, 170, 171, 182, 186, 187, 188, 215, 217, 220, 220, 223, 223, 225, 225, 226, 228, 229, 229, 231, 233, 243, 247, 249, 249, 264, 268, 271, 271, 275, 277, 281, 283, 295, 296, 297, 299, 304, 311, 312, 314, 316, 317, 317, 317, 323, 326, 328, 338, 344, 346, 348, 349, 381, 382, 382, 406, 428, 432, 433, 439, 450, 452, 458, 459, 515, 517, 523, 523, 524, 527, 528, 531, 531, 547, 554, 560, 571, 612, 618, 619], "frequencies_at_zone_boundary_cm-1": {"q = (0, 0, 1/2)": [17, 17, 24, 24, 47, 47, 55, 55, 60, 60, 73, 73, 76, 76, 79, 79, 83, 83, 98, 98, 114, 114, 120, 120, 126, 126, 128, 128, 134, 134, 138, 138, 145, 145, 150, 150, 154, 154, 169, 169, 171, 171, 186, 186, 188, 188, 217, 217, 219, 219, 224, 224, 226, 226, 227, 227, 231, 231, 234, 234, 247, 247, 251, 251, 266, 266, 272, 272, 275, 275, 282, 282, 296, 296, 298, 298, 308, 308, 313, 313, 316, 316, 320, 320, 327, 327, 338, 338, 345, 345, 348, 348, 382, 382, 407, 407, 429, 429, 437, 437, 451, 451, 459, 459, 517, 517, 525, 525, 526, 526, 531, 531, 549, 549, 558, 558, 613, 613, 619, 619], "q = (1/2, 1/2, 0)": [40, 44, 70, 72, 72, 77, 79, 86, 86, 88, 93, 98, 100, 101, 103, 107, 109, 109, 114, 118, 119, 119, 122, 124, 128, 133, 133, 135, 136, 138, 140, 143, 150, 152, 154, 154, 162, 163, 165, 165, 166, 170, 180, 182, 185, 187, 188, 190, 209, 212, 213, 220, 222, 224, 225, 230, 247, 249, 252, 252, 257, 257, 261, 261, 263, 264, 271, 272, 273, 276, 282, 282, 290, 298, 304, 305, 312, 313, 315, 317, 318, 319, 320, 322, 322, 324, 326, 329, 335, 336, 344, 344, 354, 355, 360, 363, 442, 444, 450, 458, 458, 466, 466, 469, 514, 520, 521, 525, 532, 536, 538, 538, 545, 551, 552, 553, 571, 571, 594, 595], "q = (1/2, 1/2, 1/2)": [42, 42, 71, 71, 74, 74, 81, 81, 88, 88, 95, 95, 100, 100, 105, 105, 111, 111, 113, 113, 120, 120, 125, 125, 130, 130, 135, 135, 137, 137, 141, 141, 151, 151, 154, 154, 162, 162, 165, 165, 168, 168, 181, 181, 186, 186, 190, 190, 210, 210, 217, 217, 223, 223, 228, 228, 248, 248, 252, 252, 257, 257, 262, 262, 263, 263, 271, 271, 274, 274, 284, 284, 293, 293, 304, 304, 313, 313, 314, 314, 318, 318, 321, 321, 322, 322, 331, 331, 334, 334, 343, 343, 355, 355, 362, 362, 442, 442, 453, 453, 462, 462, 469, 469, 516, 516, 524, 524, 532, 532, 539, 539, 548, 548, 553, 553, 570, 570, 594, 594], "q = (0, 1/2, 0)": [62, 63, 68, 68, 69, 76, 77, 78, 82, 83, 86, 88, 88, 91, 97, 98, 98, 102, 104, 105, 105, 116, 121, 122, 126, 128, 130, 134, 134, 138, 148, 149, 150, 153, 154, 156, 157, 158, 167, 171, 173, 177, 185, 192, 197, 198, 210, 212, 218, 219, 220, 222, 223, 224, 228, 230, 230, 231, 236, 239, 245, 246, 253, 254, 266, 268, 268, 274, 274, 280, 281, 282, 288, 291, 294, 297, 299, 300, 301, 304, 312, 314, 318, 321, 321, 323, 327, 337, 338, 346, 348, 354, 354, 357, 388, 389, 433, 435, 441, 443, 450, 458, 464, 478, 518, 519, 520, 523, 524, 525, 538, 539, 551, 554, 560, 568, 573, 593, 605, 621], "q = (1/2, 0, 0)": [64, 66, 66, 67, 69, 76, 76, 77, 80, 81, 83, 83, 94, 96, 101, 102, 104, 105, 106, 108, 114, 115, 120, 124, 126, 126, 128, 129, 140, 141, 144, 145, 150, 152, 153, 157, 158, 161, 165, 165, 177, 179, 184, 186, 198, 200, 205, 208, 217, 218, 220, 221, 221, 223, 225, 227, 236, 238, 240, 242, 243, 244, 250, 250, 259, 260, 271, 271, 277, 281, 285, 286, 292, 296, 298, 299, 300, 302, 303, 304, 312, 312, 313, 313, 323, 324, 326, 328, 332, 347, 349, 356, 374, 374, 379, 380, 436, 436, 438, 442, 451, 461, 467, 476, 517, 521, 521, 522, 524, 528, 530, 536, 550, 554, 554, 559, 579, 594, 608, 620], "q = (1/2, 0, 1/2)": [65, 65, 68, 68, 71, 71, 78, 78, 80, 80, 83, 83, 96, 96, 102, 102, 103, 103, 106, 106, 113, 113, 124, 124, 125, 125, 132, 132, 139, 139, 144, 144, 151, 151, 157, 157, 158, 158, 166, 166, 178, 178, 185, 185, 199, 199, 207, 207, 218, 218, 219, 219, 223, 223, 226, 226, 237, 237, 242, 242, 243, 243, 250, 250, 259, 259, 270, 270, 280, 280, 286, 286, 293, 293, 299, 299, 301, 301, 303, 303, 311, 311, 314, 314, 324, 324, 327, 327, 338, 338, 354, 354, 374, 374, 380, 380, 436, 436, 440, 440, 455, 455, 473, 473, 518, 518, 523, 523, 524, 524, 534, 534, 551, 551, 558, 558, 585, 585, 616, 616], "q = (0, 1/2, 1/2)": [65, 65, 68, 68, 68, 68, 77, 77, 83, 83, 86, 86, 93, 93, 96, 96, 101, 101, 104, 104, 112, 112, 120, 120, 127, 127, 130, 130, 140, 140, 149, 149, 149, 149, 154, 154, 158, 158, 170, 170, 175, 175, 189, 189, 197, 197, 212, 212, 219, 219, 220, 220, 225, 225, 229, 229, 231, 231, 236, 236, 246, 246, 253, 253, 267, 267, 270, 270, 280, 280, 280, 280, 289, 289, 295, 295, 299, 299, 303, 303, 314, 314, 319, 319, 324, 324, 328, 328, 347, 347, 348, 348, 356, 356, 388, 388, 434, 434, 442, 442, 453, 453, 472, 472, 518, 518, 523, 523, 525, 525, 537, 537, 552, 552, 565, 565, 581, 581, 615, 615]}, "dispersion_cm-1": {"(ζ, 0, 0)": {"ζ = 0": [0, 0, 0, 38, 40, 42, 43, 61, 70, 74, 74, 74, 74, 79, 81, 82, 83, "…", 562, 603, 612, 618, 619], "ζ = 1/4*": [39, 45, 50, 51, 60, 64, 65, 71, 79, 80, 81, 85, 87, 90, 90, "…", 565, 589, 599, 612, 620], "ζ = 1/2": [64, 66, 66, 67, 69, 76, 76, 77, 81, 81, 83, 83, 94, 96, 101, "…", 559, 579, 594, 608, 620]}, "(0, ζ, 0)": {"ζ = 0": [0, 0, 0, 38, 40, 42, 43, 61, 70, 73, 74, 74, 77, 78, 81, 82, 83, "…", 571, 591, 618, 619, 619], "ζ = 1/4*": [36, 42, 51, 55, 60, 61, 66, 71, 76, 80, 81, 84, 86, 88, 89, "…", 572, 580, 601, 609, 621], "ζ = 1/2": [62, 63, 67, 68, 69, 76, 77, 78, 82, 83, 86, 88, 88, 91, 97, "…", 568, 573, 593, 605, 621]}, "(0, 0, ζ)": {"ζ = 0": [0, 0, 0, 38, 40, 42, 42, 61, 70, 73, 74, 74, 74, 79, 79, 81, 83, "…", 560, 609, 612, 618, 619], "ζ = 1/4*": [10, 10, 24, 31, 31, 49, 50, 60, 66, 69, 73, 74, 75, 76, 79, 79, "…", 560, 611, 613, 619, 619], "ζ = 1/2": [17, 17, 24, 24, 47, 47, 55, 55, 60, 60, 73, 73, 76, 76, 79, 79, 83, 83, 98, 98, 114, 114, 121, 121, 126, 126, 128, 128, 134, 134, "…", 531, 531, 549, 549, 558, 558, 613, 613, 619, 619]}}, "density_of_states": {"bin_width_cm-1": 40, "percent_of_modes": [0, 7, 12, 12, 7, 10, 10, 11, 7, 3, 2, 5, 1, 8, 3, 2]}, "mean_frequency_cm-1": 268, "mean_frequency_by_element_cm-1": {"Ba": 94, "Ca": 228, "Cr": 348, "F": 287}, "debye_temperature_of_the_mean_frequency_K": 514, "widest_gap_cm-1": 36, "branch_groups": [{"branches": 96, "range_cm-1": [0, 410], "kinetic_energy_percent": {"F": 68, "Ba": 12, "Ca": 12}}, {"branches": 8, "range_cm-1": [428, 478], "kinetic_energy_percent": {"F": 95}}, {"branches": 16, "range_cm-1": [514, 622], "kinetic_energy_percent": {"F": 67, "Cr": 32}}], "zero_point_energy_meV_per_atom": 49.8, "vibrational_free_energy_meV_per_atom": {"50 K": 49, "100 K": 47, "200 K": 34, "298 K": 12, "600 K": -94, "1000 K": -292}, "vibrational_entropy_J_per_K_mol_atoms": {"50 K": 2.1, "100 K": 7.3, "200 K": 17.3, "298 K": 25.2, "600 K": 41.2, "1000 K": 53.5}, "isochoric_heat_capacity_J_per_K_mol_atoms": {"50 K": 4.5, "100 K": 10.8, "200 K": 18.1, "298 K": 21.2, "600 K": 23.9, "1000 K": 24.5}, "isochoric_specific_heat_at_298_K_J_per_g_K": 0.585, "mean_on_site_force_constant_N_per_m": {"Ba": 90, "Ca": 141, "Cr": 487, "F": 115}, "rms_displacement_along_one_axis_at_298_K_Å": {"Ba": 0.099, "Ca": 0.087, "Cr": 0.08, "F": 0.117}, "rms_displacement_along_one_axis_at_0_K_Å": {"Ba": 0.039, "Ca": 0.047, "Cr": 0.04, "F": 0.065}, "rms_displacement_by_axis_at_298_K_Å": {"Ba": {"a": 0.101, "b": 0.104, "c": 0.09}, "Ca": {"a": 0.085, "b": 0.087, "c": 0.089}, "Cr": {"a": 0.081, "b": 0.083, "c": 0.077}, "F": {"a": 0.117, "b": 0.119, "c": 0.116}}}, "structure": {"cell": {"a": 5.409, "b": 5.429, "c": 19.609, "beta": 103.84}, "sites": [["Ba", "4g", 0.1825, 0.2413, 0.4316], ["Ca", "2e", 0, 0.6746, 0.25], ["Ca", "2f", 0.5, 0.2062, 0.25], ["Cr", "4g", 0.3159, 0.2238, 0.6195], ["F", "4g", 0.0055, 0.2845, 0.9436], ["F", "4g", 0.1487, 0.0235, 0.6774], ["F", "4g", 0.2352, 0.3699, 0.3093], ["F", "4g", 0.2502, 0.4973, 0.675], ["F", "4g", 0.3417, 0.0563, 0.0632], ["F", "4g", 0.3733, 0.1307, 0.8155], ["F", "4g", 0.4683, 0.4091, 0.5605]], "relaxed_in": "r²SCAN+U (U = 1 eV on Cr)", "starting_structure": "a calculated one from the Materials Project"}, "ground_state": {"method": "r²SCAN+U", "program": "dft", "energy_above_hull_meV_per_atom": 2, "magnetic_order": "ferromagnetic", "kind_of_order_is_decided_in_this_method": false}, "notes_on_the_results": {"notes": ["The optical frequencies at Γ are without the shift of the longitudinal modes, which takes none above the highest.", "The zone's boundary is listed only where a wave doubles the cell. The softest mode there has 41% of its kinetic energy on F, 31% on Ba, 15% on Cr and 12% on Ca.", "The forces are those of its calculated ferromagnetic order at 0 K.", "The remaining notes are on the crystal's structure and ground state.", "The magnetic order is undecided, since the lowest states are too close to rank with confidence.", "The gap depends on the order: in r²SCAN+U and on the same k-points, another state, with opposed spins and no net moment, has a gap that is 0.07 eV wider."]}, "run_times": {"this_property": ["r²SCAN+U single point, 180 runs (spin-polarised): from 53 s (40 atoms, 64 k-points) to 3.8 min (80 atoms, 32 k-points) on 16 vCPUs (AMD EPYC), summing to 7.9 h.", "r²SCAN+U single point, 94 runs (spin-polarised): from 67 s (40 atoms, 64 k-points) to 6.7 min (80 atoms, 32 k-points) on 16 vCPUs, summing to 3.8 h.", "PBEsol+U single point (40 atoms, 18 k-points, spin-polarised): 38 s on 4 vCPUs (AMD EPYC).", "PBEsol+U single point (40 atoms, 72 k-points, spin-polarised): 89 s on 16 vCPUs (Intel Xeon).", "PBEsol+U relaxation (40 atoms, 18 k-points, spin-polarised, 5 steps): 23 s on 16 vCPUs (AMD EPYC).", "PBEsol+U single point with band energies, 3 runs (40 atoms, 72 k-points, spin-polarised): from 43 s (bands at 22 k-points) to 71 s (bands at 52 k-points) on 16 vCPUs (AMD EPYC), summing to 2.8 min.", "PBEsol+U DFPT permittivity and Born charges with their ground state (40 atoms, 18 k-points, further k-points of its own for the field's response, spin-polarised): 1.7 min on 16 vCPUs (AMD EPYC).", "phonopy, phonon spectrum and thermal properties from given force constants (40 atoms): 13 s on 4 vCPUs (AMD EPYC).", "phonopy, phonon density of states from given force constants (40 atoms): 5 s on 4 vCPUs (AMD EPYC).", "phonopy, phonon dispersion from given force constants (40 atoms): 2 s on 4 vCPUs (AMD EPYC).", "Together these used 189 vCPU-hours."]}}